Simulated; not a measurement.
{"what": "Modifying a surface, as before an etch: added HCl, on AlN(0001), with OH on three in four of the top Al atoms and H₂O on the rest", "coverage": "2 HCl molecules in the cell, which is 2.0 per nm², or 1/6 for each (1×1) cell of the unreconstructed face", "series": "The coverage changes, through 1, 2, 4, 6 and 8 in the cell.", "method": "Plane-wave PAW DFT in our DFT code, with a smooth cutoff centred on 570 eV, a Γ-centred 2×2 mesh, a dipole correction, and Gaussian smearing of 0.02 eV, extrapolated to zero. Slabs and gases were relaxed in r²SCAN+rVV10. RPBE, rev-vdW-DF2 and HSE06 are single points on the r²SCAN+rVV10 structures and lattice, and of those only rev-vdW-DF2 has dispersion. The cell keeps the untreated lattice, so a modified layer can be strained. Energies have no zero-point, thermal or spin–orbit terms, and none is a barrier. Each slab's energy had a search for lower electronic states, spin-polarised ones included (a lighter one in HSE06). Each gas is the lowest of a few shapes, in each functional's own lowest spin, which needn't be the measured ground state.", "starting_surface": "Al₄₈H₂₄N₄₈O₁₂, over 100.1 Å². The slab was cut from the bulk crystal, with 4 bilayers, and H on three in four of the back's N atoms, which fills its bands. The lowest 2 bilayers and those H are held. The top's arrangement is the lowest in DFT of several that annealing with the learned potential PET-MAD-S proposed. The slab is undoped, so the field of the crystal's spontaneous polarisation isn't screened by carriers. Its lowest empty level lies at its back, which narrows its gap and can take an adsorbate's electron.", "search": "Basin hopping with short anneals, on the learned potentials PET-MAD-XS and PET-MAD-S (1.6), which have no spin, tried 4,277 structures, with the added atoms on the surface, in its bonds and beneath it. From the lowest, 400 more were tried on another learned potential. The lowest structures at a neighbouring coverage (after a further search) and with other added elements were also tried here, first on a learned potential. The structure shown was missed by this coverage's own search, and found by a further search from a neighbouring coverage's lowest. The surface's own atoms could move, but none was added or lost. A structure didn't count if a molecule had come off (but for a hydride that hydrogen bonds hold), if two like added atoms had bonded, if one lay among the held atoms, or if it stood over 6 Å above the starting top. DFT calculated 28 of them and relaxed 27, with PET-MAD-S choosing the optimiser's steps. The lowest in this cell needn't be the real surface's form, nor one that it can reach.", "known_errors": "This surface's values haven't been checked against measurements. On elemental metals, r²SCAN+rVV10 overbound 14 measured adatoms by a mean 12% of their bonds (0.41 eV), and RPBE erred by 5%. Against nine measured enthalpies of reactions among main-group gases, the bare electronic energies were off by a mean 2% (0.16 eV) in r²SCAN+rVV10, 8% in RPBE, 5% in rev-vdW-DF2 and 2% in HSE06. Against four of tungsten's fluorides, which also lack spin–orbit coupling, r²SCAN+rVV10 overbound by a mean 7% (0.9 eV). Removal energies haven't been checked against measurements, and aren't etch rates. They can jump by several eV between coverages, with how well the hole heals. Of about 1,600 whose remaining atoms another calculation also reached, a fifth were over 10% lower with the rest in its lowest known form. RPBE's removal energies can be far below the others'. In one test each on Si, TiN and HfO₂, relaxing the slabs in RPBE at its own volume raised them by 1, 5 and 19% (up to 0.65 eV), which closed under a fifth of that difference. A second search, twice as hard and from another seed, ended over 0.05 eV a cell above or below the first in 3 of 78 plain overlayers, and in 33 of 76 rebuilt layers. Those 33 differed by a median 3% of the mean reaction energy (0.04 eV), and four by over 10%. On the same structures and one k-point, VASP differed from our DFT code by a mean 0.7% in both 173 reaction energies (0.01 eV) and 100 removal energies (0.03 eV). Lower structures can still have been missed. A rebuilt layer's shift of levels depends on the structure that its search ended in, which all the methods share. In 76 such layers a second search moved it by a mean 22% (0.24 eV) in r²SCAN+rVV10, and by up to 2 eV, with a change of sign. It moved 78 plain overlayers' shifts by a mean 4%, and seven of those by 0.05 to 0.5 eV.", "lowest_structure_in_r²SCAN+rVV10": "Back bonds broken in the cell: 9. Added atoms that lie beneath a neighbour, other than H on N, O or a halogen: 0. Atoms other than H, N, O, S and halogens that lie over 1.2 Å from the starting places that they best match: 3 Al (up to 4.5 Å; 3 lifted by over 1.5 Å, and at most 2.6). Still whole: 0 of the 2 HCl. New bonds to the starting surface's terminal groups aren't counted, though those can take part. The starting surface had 2 H₂O more.", "reaction_energies_eV (negative is downhill)": [{"reaction": "HCl(g) → HCl(surface, split or whole)", "methods_on_its_sign": "they agree", "mean_from_1_to_2_in_the_cell": {"r²SCAN+rVV10": -2.07, "RPBE": -1.96, "rev-vdW-DF2": -1.99, "HSE06": -2.01}}], "taking_off_an_atom": {"about": "The energy to take one atom of the surface into the gas, alone or with ligands from within 5 Å. PET-MAD-S ranked up to 12 unlike atoms that have enough within that reach, mostly with only their own and the nearest others, and DFT relaxed what the easiest of those left behind. That had no further search, so each value is an upper bound on its reaction's energy in this cell. A lone atom was taken from a modified site. Bonds and moves are net changes, since a like atom can drop into the hole. Only these products were tried.", "from_this_surface": [{"leaves_as": "NH₃(g)", "its_unpaired_electrons_in_r²SCAN+rVV10": 0, "energy_eV": {"RPBE": 2.15, "rev-vdW-DF2": 2.87, "HSE06": 2.93}, "methods_on_the_sign": "they agree", "bonds_cut": {"Al–N": 4, "N–H": 1, "O–H": 2}, "net_bonds_gained_by_the_rest": {"Al–O": 4}, "its_ligands": "It had none of its 3 ligands, and took 3 from other atoms.", "atoms_tried": 8, "largest_move_of_the_rest_Å": 3.29, "with_the_rest_in_its_lowest_known_form": {"about": "Another calculation reached a lower structure of the remaining atoms, by taking NH₃ off the surface with added HCl (2 in the cell), in another structure of that surface. Getting there from this one may take several hops, which weren't calculated.", "energy_eV": {"r²SCAN+rVV10": 1.51, "RPBE": 1.61, "rev-vdW-DF2": 1.46, "HSE06": 1.61}}}]}, "the_modified_layer": {"about": "All in r²SCAN+rVV10, as means over each group. For the surface's own atoms, two numbers are the values before and after the modification. Bonds are judged by distance. A back bond joins two of the starting surface's atoms, other than H and terminal groups, and counts as broken once it's 25% longer or another atom has gone into it. ICOHP (more negative for a stronger covalent bond, and not a bond energy) and the bond order ICOBI come from our DFT code's own, still provisional projection, and compare only between bonds of the same elements. Bader's charges are left out where their basins are in doubt. Löwdin's depend on the projection, and show only trends. The starting surface already has atoms like the added ones, so which count as added, here and in the structure, goes only by matching their places, and differs from the net change. That also counts any contact that has only slipped across our limit for a bond, with hardly a move.", "added_atoms": [{"atoms": "2 Cl, bonded to 1 Al", "height_over_those_Å": 1.98, "Bader_charge_e": -0.84, "Löwdin_charge_e": -0.34, "Cl–Al": {"length_Å": 2.12, "ICOHP_eV": -7.39, "ICOBI": 0.87}}, {"atoms": "2 H, bonded to 1 N", "height_over_those_Å": 0.3, "Bader_charge_e": 0.41, "Löwdin_charge_e": 0.31, "H–N": {"length_Å": 1.032, "ICOHP_eV": -9.05, "ICOBI": 0.81}}], "net_change_in_the_count_of_H_atoms, by_their_bonds_to_atoms_other_than_H": {"H on N": 7, "H on O": -5}, "lowest_and_highest_added_atom_over_the_starting_top_Å": [-2.72, 2.28], "mean_distance_to_the_nearest_like_added_atom_Å": {"H": 1.64, "Cl": 4.45}, "the_surface's_atoms": [{"atoms": "2 lifted Al, bonded to 1 Cl of the added atoms", "rise_Å": 2.58, "Bader_charge_e": [2.52, 2.56], "change_of_Löwdin_charge_e": 0.08, "back_bonds_an_atom": {"before": 3.0, "kept": 0.0, "broken": 3.0}}, {"atoms": "1 N, bonded to 2 H of the added atoms", "rise_Å": 0.01, "Bader_charge_e": [-2.49, -1.72], "change_of_Löwdin_charge_e": 0.2, "back_bonds_an_atom": {"before": 4.0, "kept": 2.0, "broken": 2.0}, "kept_back_bonds": {"to": "Al", "length_Å": [1.884, 1.918], "ICOHP_eV": [-5.78, -5.32], "ICOBI": [0.623, 0.555]}}], "broken_back_bonds_in_the_cell": 9, "held_by_hydrogen_bonds_alone": {"H₂O": 1}}, "levels_eV": {"about": "The edges are the highest filled and lowest empty levels on the mesh, from the vacuum over the top face. The whole slab's are often states of its untreated back, so the upper half's take only levels with a third or more of their weight above about the starting slab's middle, and can jump by 1 eV or more as a level crosses that share. They are a thin slab's, which may be surface states, and aren't the bulk's ionisation energy or electron affinity.", "edges": {"r²SCAN+rVV10": {"before": {"whole_slab": [-6.9, -3.38], "upper_half": [-6.9, -1.67]}, "after": {"whole_slab": [-7.47, -4.66], "upper_half": [-7.47, -2.89]}}, "HSE06": {"before": {"whole_slab": [-7.54, -3.5], "upper_half": [-7.54, -1.61]}, "after": {"whole_slab": [-8.11, -4.79], "upper_half": [-8.11, -2.8]}}}, "rise_of_the_vacuum_level_over_the_held_atoms'_potential": {"rev-vdW-DF2": 1.23, "HSE06": 1.29}}, "other_structures": {"others_that_r²SCAN+rVV10_relaxed_to_within_0.01_to_0.2_eV_a_cell": 3, "some_with_other_sites_or_bonds (which needn't be the next lowest)": [{"r²SCAN+rVV10_energy_above_this_one_eV_a_cell": 0.68, "added_atoms": "2 Cl bonded to 1 Al; 1 H bonded to 1 N; 1 H bonded to 1 O. Broken bonds of the surface's own: 3."}, {"r²SCAN+rVV10_energy_above_this_one_eV_a_cell": 0.77, "added_atoms": "1 Cl bonded to 1 Al; 1 Cl held by hydrogen bonds alone; 1 H bonded to 1 N; 1 H bonded to 1 O. Broken bonds of the surface's own: 3."}, {"r²SCAN+rVV10_energy_above_this_one_eV_a_cell": 2.21, "added_atoms": "2 Cl held by hydrogen bonds alone; 2 H bonded to 1 O. Broken bonds of the surface's own: 0."}]}, "structure": {"about": "Relaxed in r²SCAN+rVV10, in Cartesian Å, and without its 57 deepest atoms.", "cell": [[10.752, 0.0, 0.0], [-5.376, 9.311, 0.0], [0.0, 0.0, 31.0]], "added": ["Cl -2.13 7.04 15.64", "Cl 8.57 2.59 15.63", "H 2.91 5.83 10.86", "H 4.51 5.55 10.65"], "others": ["H 2.71 0.68 15.88", "O 2.56 1.43 15.31", "H 5.54 3.28 15.17", "O 5.39 3.47 14.24", "H 4.91 2.69 13.86", "Al -1.79 6.29 13.70", "Al 2.70 1.42 13.63", "Al -1.73 3.13 13.62", "H 4.20 7.98 13.52", "H 7.12 0.34 13.51", "H 6.63 3.23 13.43", "O -1.20 4.75 13.33", "H 6.58 6.76 13.26", "H -0.02 8.01 13.18", "H -4.36 8.99 13.18", "H 0.76 2.55 13.03", "O 1.74 2.78 12.88", "O 4.89 7.83 12.87", "O 4.23 1.52 12.84", "O 1.59 8.98 12.84", "O -3.39 6.38 12.82", "O 1.85 0.02 12.80", "O -0.79 7.52 12.80", "O 7.40 3.01 12.80", "O -0.72 1.97 12.80", "H 0.48 5.06 11.16", "Al 4.54 7.83 11.15", "Al 7.18 0.02 11.14", "Al 4.49 1.50 11.13", "Al -0.85 1.55 11.12", "Al 1.79 3.05 11.09", "Al 7.13 3.12 11.05", "Al -0.89 7.79 11.03", "Al 7.12 6.18 11.03", "Al -3.57 9.29 10.99", "H -1.36 5.49 10.82", "H 4.11 3.76 10.80", "H -1.30 3.75 10.77", "H 1.29 6.97 10.77", "N 8.97 0.01 10.52", "N 6.26 1.53 10.49", "N 1.04 4.58 10.47", "N 3.76 6.24 10.46", "N 6.35 4.66 10.45", "N -4.48 7.75 10.44", "N -1.78 9.29 10.44", "N 3.55 2.98 10.43", "N 0.91 1.51 10.43", "N -1.83 6.31 10.42", "N 0.88 7.84 10.41", "N 8.91 2.98 10.39", "Al 0.89 4.67 8.64", "Al 6.27 4.65 8.62", "Al 8.96 0.01 8.60", "Al 6.27 1.55 8.59", "Al 0.89 1.56 8.56", "Al 6.27 7.76 8.56", "Al 3.59 0.00 8.55", "Al 3.58 3.10 8.55", "Al 3.59 6.20 8.54", "Al 0.91 7.76 8.53", "Al -1.80 6.20 8.53", "Al 8.96 3.10 8.53", "N -0.89 4.66 7.96", "N 4.47 7.76 7.96", "N 1.80 6.21 7.96", "N 7.17 0.00 7.96", "N 1.79 3.11 7.96", "N 4.48 4.65 7.96", "N -3.58 9.31 7.95", "N 4.48 1.55 7.95", "N -0.89 7.76 7.94", "N 7.16 3.10 7.94", "N 9.86 1.54 7.94", "N 7.16 6.21 7.94"]}, "run_times": ["r²SCAN+rVV10 relaxation of the starting surface in our DFT code, with other functionals' single points (132 atoms): 369 s on 16 vCPUs (AMD EPYC).", "r²SCAN+rVV10 relaxations of a gas in our DFT code, with other functionals' single points, 2 runs (2 to 4 atoms): 56 to 291 s each on 8 vCPUs (AMD EPYC).", "r²SCAN+rVV10 relaxations with the treatment undone, in our DFT code (132 atoms): 114 s on 16 vCPUs (Intel Xeon 6975P-C).", "HSE06 single points in our DFT code, from r²SCAN+rVV10's states, 2 runs (132 to 136 atoms): 39 to 54 s each on one H100.", "basin hopping on the learned potentials PET-MAD-XS and PET-MAD-S (1.6), 6 runs (136 atoms): 1,384 to 2,521 s each on 16 vCPUs (AMD EPYC, Intel Xeon).", "random changes to structures, with no calculation, 2 runs: 8 to 10 s each on 4 vCPUs (Intel Xeon).", "relaxations with a learned potential, and not DFT, 5 runs (136 atoms): 3 to 50 s each on one shared H100.", "r²SCAN+rVV10 relaxations of a coverage's candidates in our DFT code, with other functionals' single points, 3 runs (136 atoms): 646 to 4,915 s each on 16 vCPUs (Intel Xeon, Intel Xeon 6975P-C).", "r²SCAN+rVV10 relaxations of the surfaces that products leave behind, in our DFT code, with other functionals' single points (132 atoms): 1,045 s on 16 vCPUs (Intel Xeon Platinum 8488C)."]}